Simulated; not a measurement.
{"formula": "NaNpO4", "space_group": "Cmmm", "property": "relaxed structure and formation energy", "method": {"name": "r²SCAN", "program": "dft", "known_error": "On compounds of Pa to Cm in our tests, with or without rVV10, it missed over 50 measured formation enthalpies by 0.07 to 0.08 eV per atom and 147 volumes by 2.2% on average."}, "notes": ["A learned potential took the relaxation's first steps, and DFT finished it. No distortion of lower symmetry was looked for, except any that an order of spins or orbitals brings, so the crystal may be unstable against one.", "The values with spin–orbit coupling rest on a further run, with no atom moved. All the others leave it out. With Pa to Cm we haven't tested the coupling's effect on the formation energy against measurement, and it can differ much between functionals and between programs.", "The hull is built from a list of measured and predicted phases of these elements, in the same method. Most of those were relaxed by a learned potential and then loosely by DFT, which in a few left the potential's cell as it was.", "In our tests the cohesive energies of Th to Cm missed by up to 1 eV per atom.", "A label such as O1 counts that element's sites, in the structure's order.", "The formation energy is relative to bcc Na, α-Np and O₂ molecules.", "Our list of phases has no other structure of this formula, so none was compared.", "Neptunium has no stable isotope, so this crystal is radioactive.", "Where empty 5f levels set the gap, that in r²SCAN can be far narrower than a hybrid functional's, and we haven't tested it against measurement.", "With spin–orbit coupling a gap in r²SCAN is usually too narrow, so it needn't be nearer the real one than the gap without."], "values": {"formation_energy_eV_per_atom": -2.539, "energy_above_hull_meV_per_atom": 68, "cohesive_energy_eV_per_atom": 5.34, "band_gap_eV": 1.28, "gap_is_direct": true, "least_direct_gap_eV": 1.28, "density_g_per_cm3": 6.3, "volume_Å3_per_atom": 14.24, "magnetic_order": "none", "formation_energy_with_spin_orbit_eV_per_atom": -2.587, "band_gap_with_spin_orbit_eV": 0.94, "least_direct_gap_with_spin_orbit_eV": 0.97, "dimensions_of_bonding": 3, "is_polar": false, "nearest_neighbours_Å": {"Np–O": 1.82, "Na–O": 2.35}, "neighbours": {"Na": "6 O (2 at 2.35 and 4 at 2.37 Å) [NaO₆ octahedron, angles 86 to 94°]", "Np": "6 O (2 at 1.82 and 4 at 2.13 Å, the nearest two 180° apart) [NpO₆ octahedron, uneven bonds, angles 71 to 109°]", "O1": "1 Np at 1.82 Å and 2 Na at 2.37 Å", "O2": "2 Np at 2.13 Å (109° apart) and 1 Na at 2.35 Å"}, "shortest_distances_of_other_pairs_Å": {"Na–Na": 3.46, "Np–Np": 3.46, "Na–Np": 3.85}, "lowest_mixture_of_other_formulas": [{"formula": "Na2Np2O7", "space_group": "C2/m", "share_of_atoms": 0.917, "formation_energy_eV_per_atom": -2.841, "structure_is_by_analogy": true}, {"formula": "O2", "space_group": "C2/m", "share_of_atoms": 0.083, "formation_energy_eV_per_atom": -0.028, "structure_is_from": "the Materials Project"}], "energy_above_that_mixture_meV_per_atom": 68}, "structure": {"cell": {"a": 6.868, "b": 7.188, "c": 3.461}, "sites": [["Na", "2a", 0, 0, 0], ["Np", "2c", 0.5, 0, 0.5], ["O", "4h", 0.2353, 0, 0.5], ["O", "4i", 0, 0.3272, 0]], "relaxed_in": "r²SCAN", "before_relaxation": {"source": "a calculated one from the Alexandria database", "space_group": "Cmmm", "cell": {"a": 7.035, "b": 7.383, "c": 3.473}, "sites": [["Na", "2a", 0, 0, 0], ["Np", "2c", 0.5, 0, 0.5], ["O", "4h", 0.2367, 0, 0.5], ["O", "4i", 0, 0.3312, 0]]}}, "notes_on_the_results": {"notes": ["Through its 6 O, Na shares edges with 2 Na, and corners with 8 Np. Through its 6 O, Np shares edges with 2 Np, and corners with 8 Na.", "The relaxed crystal is itself among the listed phases, one from Alexandria.", "No moments survive from a start with parallel spins.", "The band gap is direct, at Γ. The conduction bands are as low at the zone-boundary point k = (0, 1, 0), to within 0.01 eV. Here k is in the reciprocal axes of the conventional cell."]}, "run_times": {"relaxation_and_ground_state": ["The learned potential PET-OMat, first guess at the structure, which DFT may not use (6 atoms): 9 s on 4 vCPUs (AMD EPYC).", "r²SCAN single point, 4 runs (6 atoms): from 4 s (64 k-points) to 58 s (120 k-points, spin-polarised) on 4 vCPUs, summing to 77 s.", "r²SCAN relaxation (6 atoms, 120 k-points, 7 steps): 32 s on 4 vCPUs (Intel Xeon Platinum 8259CL).", "r²SCAN single point with band energies, 2 runs (6 atoms, 120 k-points): 4 s (bands at 125 k-points) and 4 s (bands at 8 k-points) on 4 vCPUs.", "r²SCAN+SOC single point with band energies (6 atoms, 64 k-points, bands at 10 k-points): 21 s on 4 vCPUs (Intel Xeon 6975P-C).", "r²SCAN+SOC single point with band energies (6 atoms, 64 k-points, with a search for the band edges over many further k-points): 18 s on 16 vCPUs (AMD EPYC).", "Together these used 15 vCPU-minutes."]}}